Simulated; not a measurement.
{"fragment": "Co(CH2CHCH)", "formula": "CoC3H4", "face": "Co(0001)", "about": "Part of a network of reactions for the thermal atomic layer deposition of Co on itself. The slab was cut from the crystal at rev-vdW-DF2's lattice (a = 2.478, c = 4.003 Å), and is 6.0 Å thick, with its lowest 50% of atoms held. It's a magnet in rev-vdW-DF2, with up to 1.7 μB on an atom, and the learned potentials that proposed its structures take no spin. In rev-vdW-DF2's tests of this slab with Cl, CO and an adatom, a finer k-mesh than the energies' moved an energy of adsorption by up to 0.02 eV (1.2%), a wider cell (where the site was the same) by 0.01 eV (0.7%), and more held layers by 0.02 eV (0.9%), where the percentages are of those energies' mean size. r²SCAN+rVV10 makes the clean slab a stronger magnet than rev-vdW-DF2 does (1.80 μB an atom against 1.67), and can stand apart on it: counted from CH₄ and H₂, it puts a C atom 0.67 eV higher, against at most 0.13 on the pure metals without spin.", "method": "Plane-wave PAW DFT. rev-vdW-DF2 made the structures and vibrations, from starts that learned potentials proposed, and r²SCAN+rVV10, optB88-vdW and RPBE are single points on those structures. optB88-vdW is close kin to rev-vdW-DF2, so their agreement shows little, and RPBE has no dispersion, so it binds large fragments too weakly. A star marks what is adsorbed. Each fragment is alone in its cell on a clean face, where a film that grows is crowded and rough. Energies are electronic, with no zero-point energy unless they say so. The slab is Co64, with its lowest 32 atoms held, in a cell of 0.85 nm² by 22.5 Å, with a dipole correction. Its k-mesh is 2×2 shifted for structures and 3×3 shifted for energies, which are extrapolated from a Gaussian smearing of 0.2 eV. Each energy had a search for lower electronic states. rev-vdW-DF2's also tested for a magnet, and the other methods have spin only where it found one. Free molecules and solids were relaxed in rev-vdW-DF2 too, in cells and meshes of their own, and each method has one cutoff for them and the slab. Atoms count as bonded within 1.22 times the sum of their covalent radii plus 0.1 Å, and hollows of different stacking aren't told apart. Wavenumbers are with the slab held still, so by the reduced mass the stretch of a bond to one of its atoms is too low, by up to about half where that atom is much the lighter.", "search": "The learned potential PET-MAD relaxed 112 starts, which were made by docking it at random sites. It then tried 64 changes to the lowest. Another learned potential relaxed 144 more starts. DFT relaxed 5 of the proposed structures.", "known_errors": ["Against 9 binding energies of H, O and small molecules on Ru, Rh and Ir, derived from measurements, the mean absolute error was 0.33 eV (29% of the mean size) in rev-vdW-DF2, 0.49 (43%) in r²SCAN+rVV10, 0.33 (29%) in optB88-vdW and 0.29 (25%) in RPBE. In rev-vdW-DF2, all of them were too strong. RPBE's error is mostly that of NH₃ and two alkanes, which it binds too weakly or not at all. In rev-vdW-DF2, 7 differences between them of over 0.2 eV (0.61 on average) were 25% off, and 100% had the right sign. So rev-vdW-DF2 missed our pass mark (0.2 eV and 25%, with differences under 50% off and 85% right in sign). Trends between faces are barely tested. No measured case had a halogen, a precursor or a large ligand, or was on Mo or a compound.", "In all 26 whole reactions that were checked against tabulated enthalpies (of metal halides, carbonyls and RuO₄), all four methods put the way from the gaseous precursor to the film too far uphill, by a mean 1.6 to 1.9 eV a molecule (47% to 57% of the mean size). Their spread doesn't show this error, and how it's shared among the steps is unknown.", "A random 75 early fragments were searched again, about three times as hard and from another seed. In rev-vdW-DF2 that found a state over 0.1 eV lower (3% of a mean formation energy) in 6 of them, by at most 0.8 eV. The larger ones among them had had about 50 to 65 starts on PET-MAD, where later ones have 112."], "first_starts_that_became_something_else_on_PET-MAD": {"Co(CHCHCH)* + H*": 25, "CoH(CHCHCH)*": 4, "Co(CH2CHC)* + H*": 3, "Co(CH2CCH)* + H*": 1, "others": 1}, "formation_energy_eV": {"reaction": "Co(solid) + 3 CH4(g) → Co(CH2CHCH)* + 4 H2(g)", "rev-vdW-DF2": 3.52, "r²SCAN+rVV10": 3.66, "optB88-vdW": 3.62, "RPBE": 4.85, "range": "1.33 eV, 34% of their mean size (0.14 eV without RPBE)", "signs": "agree"}, "in_rev-vdW-DF2": {"bonded": "Co to 3 Co; C to 3 Co; C to 1 Co; C to 2 Co", "bonds_to_the_slab_Å": {"Co1–Co(s)": [2.23, 2.27, 2.31], "C2–Co(s)": [2.04, 2.14, 2.24], "C4–Co(s)": [2.02], "C6–Co(s)": [2.15, 2.17]}, "own_bonds_Å": {"Co1–C2": 2.1, "C2–H3": 1.13, "C2–C4": 1.44, "C4–H5": 1.1, "C4–C6": 1.45, "C6–H7": 1.1, "C6–H8": 1.14}, "bader_charge_e": -0.55, "bader_charges_e": {"Co1": 0.22, "C2": -0.5, "H3": 0.01, "C4": -0.1, "H5": 0.05, "C6": -0.29, "H7": 0.04, "H8": 0.02}, "work_function_eV": {"clean": 5.21, "with_it": 4.24}, "d_band_centre_of_the_bonded_atoms_when_clean_eV": -1.39, "moment_of_the_cell_μB": {"clean": 106.89, "with_it": 107.67}, "largest_move_of_a_slab_atom_Å": 0.13, "wavenumbers_cm-1": "106 122 161 190 225 281 313 345 434 531 703 723 832 949 999 1038 1131 1176 1316 1347 2519 2628 2948 3025", "poses_and_their_eV_above_it_on_the_structures_mesh": [["Co to 3 Co; C to 3 Co; C to 1 Co; C to 2 Co", 0.0], ["Co to 3 Co; C to 1 Co (×2); C to 3 Co; H to 1 Co", 0.07], ["Co to 3 Co; C to 3 Co (×2); C to 1 Co", 0.09], ["Co to 4 Co; C to 3 Co; H to 1 Co", 0.21], ["Co to 4 Co; C to 3 Co; H to 1 Co; C to 1 Co", 0.21]], "structure_Å": "Co1 0.00 0.00 1.73; C2 -1.04 -1.81 1.60; H3 -0.15 -2.40 1.99; C4 -2.27 -2.37 2.11; H5 -2.23 -3.23 2.79; C6 -3.56 -1.82 1.75; H7 -4.42 -2.27 2.27; H8 -3.61 -0.68 1.85; Co(s) -1.22 -0.60 -0.03; Co(s) 1.35 -0.59 0.01; Co(s) 0.02 1.59 0.05; Co(s) -2.45 -2.75 0.13; Co(s) 0.06 -2.77 0.03; Co(s) -3.71 -0.56 0.01"}, "run_times": ["a search for a fragment's poses with the learned potential PET-MAD (72 atoms): 1,096 s on 16 vCPUs (Intel Xeon).", "relaxations with a learned potential, and not DFT (72 atoms): 27 s on one shared H100.", "rev-vdW-DF2 relaxation of a slab, 6 runs (64 to 72 atoms): 82 to 402 s each on 16 vCPUs (AMD EPYC, Intel Xeon).", "rev-vdW-DF2 single point on a slab, with a search for lower electronic states, 4 runs (64 to 72 atoms): 138 to 294 s each on 16 vCPUs (AMD EPYC, Intel Xeon).", "r²SCAN+rVV10 single point on a slab, with a search for lower electronic states, 2 runs (64 to 72 atoms): 241 to 433 s each on 16 vCPUs (AMD EPYC).", "optB88-vdW single point on a slab, with a search for lower electronic states, 2 runs (64 to 72 atoms): 277 to 412 s each on 16 vCPUs (Intel Xeon).", "RPBE single point on a slab, with a search for lower electronic states, 2 runs (64 to 72 atoms): 124 to 220 s each on 16 vCPUs (AMD EPYC, Intel Xeon).", "rev-vdW-DF2 force constants of an adsorbate by finite differences in the DFT code, 2 runs (72 atoms): 521 to 1,103 s each on 16 vCPUs (AMD EPYC, Intel Xeon)."]}